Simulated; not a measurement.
{"formula": "TlInS", "space_group": "P2_1/m", "property": "electric field gradients and quadrupole couplings", "method": {"name": "r²SCAN+rVV10", "program": "dft", "known_error": "These runs use's own PAW data, which differ from the ground state's."}, "notes": ["The gradients are for atoms at rest. Vzz is the tensor's principal value of largest size. A coupling is the size of eQVzz/h, for the isotope's tabulated quadrupole moment Q (Stone, IAEA, INDC(NDS)-0833, 2021).", "Spin–orbit coupling is left out, which can move the gradients at and beside Tl and In. In our tests it moved some heavy elements' by next to nothing, and Bi's in Bi₂Se₃ by over half.", "We haven't compared a gradient at Tl with measurement, so the known error doesn't cover it."], "caution": "Some of these results are doubtful; see the notes after them.", "values": {"sites": {"Tl": {"Vzz_1e21_V_per_m2": -10.1, "asymmetry": 0.95}, "In": {"Vzz_1e21_V_per_m2": -12.0, "asymmetry": 0.06, "Vzz_axis": "at 30° to its shortest bond (to S)", "isotope": "115In", "quadrupole_coupling_size_MHz": 224, "highest_NQR_line_MHz": 37.3}, "S": {"Vzz_1e21_V_per_m2": 1.05, "asymmetry": 0.69, "isotope": "33S", "quadrupole_coupling_size_MHz": 1.76, "highest_NQR_line_MHz": 0.949}}}, "structure": {"cell": {"a": 5.269, "b": 4.032, "c": 7.836, "beta": 92.46}, "sites": [["Tl", "2e", 0.2164, 0.25, 0.3848], ["In", "2e", 0.7995, 0.25, 0.0725], ["S", "2e", 0.497, 0.25, 0.7972]], "relaxed_in": "r²SCAN+rVV10", "starting_structure": "a calculated one from the Alexandria database"}, "ground_state": {"method": "r²SCAN+rVV10", "program": "dft", "energy_above_hull_meV_per_atom": 56, "magnetic_order": "none"}, "notes_on_the_results": {"notes": ["By Löwdin's projections in the DFT code, In's p orbital along the axis of Vzz holds 0.58 electrons, and the two across it 0.46 each on average. These counts move charge from anions to cations, so they compare only between sites with like neighbours, and to about 0.03 electron. In our tests an imbalance of under 0.2 electron followed the gradient poorly.", "At Tl and S, a coarser mesh of k-points may change the gradient by up to a quarter, or by 0.04 × 10²¹ V/m² where it is small.", "Where the asymmetry is near 1, Vzz's sign and axis say little.", "The remaining notes are on the crystal's structure and ground state.", "The ground state's bands, in r²SCAN+rVV10, touch or overlap only slightly, and that functional can close a real gap."]}, "run_times": {"this_property": ["r²SCAN+rVV10 single point with electric field gradients (6 atoms, 2,400 k-points): 98 s on 4 vCPUs (Intel Xeon).", "r²SCAN+rVV10 single point with electric field gradients on a coarser k-mesh as a check (6 atoms, 1,056 k-points): 72 s on 4 vCPUs (Intel Xeon).", "r²SCAN+rVV10 single point (6 atoms, 240 k-points): 26 s on 4 vCPUs (Intel Xeon).", "Together these used 13 vCPU-minutes."]}}